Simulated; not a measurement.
{"formula": "Cu2MgBr4", "space_group": "I-42m", "property": "refractive index and optical absorption", "method": {"name": "r²SCAN+rVV10 by independent particles, moved to HSE06's gap, without excitons, local fields, phonons or spin–orbit coupling", "program": "dft", "known_error": "In our tests on 54 crystals with direct gaps over 1.2 eV, it missed the refractive index measured below the gap by 3% on average, while Abbe numbers were about a quarter too high, and absorption near the edge was often only half the measured."}, "notes": ["The onsets share the error of HSE06's gap. In our tests on 80 compounds of Cu or Ag, HSE06 missed the measured gap by 0.35 eV on average, and was usually too narrow.", "The remaining notes are on the crystal's structure and ground state.", "r²SCAN binds monovalent Cu in halides too weakly against divalent Cu and the metal, by 0.3 to 0.5 eV for each Cu atom in our tests against measurement. So it makes the real CuCl, CuBr and CuI unstable, and halides with less Cu too stable.", "r²SCAN+rVV10 puts Cu's and Ag's filled d levels too high, so such a compound's gap is typically 1 to 2 eV too narrow, and can close."], "structure": {"cell": {"a": 5.642, "c": 11.125}, "sites": [["Cu", "4d", 0, 0.5, 0.25], ["Mg", "2a", 0, 0, 0], ["Br", "8i", 0.2375, 0.2375, 0.3762]], "relaxed_in": "r²SCAN+rVV10", "starting_structure": "a calculated one, made by putting other elements into a structure from the Materials Project or the Crystallography Open Database and relaxing it with the learned potential PET-OMat"}, "values": {"refractive_index_at_long_wavelengths": 1.92, "electronic_permittivity": 3.68, "refractive_index_at_589_nm": 1.97, "refractive_index_at_589_nm_by_polarisation": {"across c": 1.98, "along c": 1.95}, "birefringence_at_long_wavelengths": 0.02, "birefringence_at_589_nm": 0.026, "abbe_number": 24, "onset_of_direct_absorption_at_1_per_μm_eV": 3.23, "onset_above_band_gap_eV": 0.05, "onset_of_direct_absorption_at_10_per_μm_eV": 5.0, "direct_absorption_at_589_nm_per_μm": 0, "efficiency_of_an_ideal_solar_cell_0.5_μm_thick_by_direct_absorption_percent": 2.5}, "ground_state": {"method": "r²SCAN+rVV10", "program": "dft", "energy_above_hull_meV_per_atom": 76, "magnetic_order": "none"}, "notes_on_the_results": {"notes": ["Every transition is moved up by 1.30 eV, which makes the least direct gap 3.18 eV, as in HSE06. That is also its band gap.", "The transition across r²SCAN+rVV10's least direct gap, at Γ, is allowed: its Kane energy 2|p|²/m is 1.39 eV, as a mean over polarisations (2.1 across c and 0.00 along c). That is summed over the 2 transitions within about 0.03 eV of the lowest.", "Some polarisation reaches 1 per μm at 3.20 eV, and at 3.42 eV all of them do, a spread of 0.21 eV. By axis, it is first reached at 3.20 eV across c and 3.42 eV along c.", "Up to 10 eV, the mean ε₂, smoothed by 0.1 eV, has a peak of 7.1 at 9.3 eV.", "Sunlight (AM1.5G) offers 1.1 mA/cm² above the band gap of 3.18 eV, of which a film 500 nm thick on a mirror, with no reflection at its front, absorbs 0.9. With only the radiative loss of a perfect absorber with that gap, a film's efficiency would be 2.5%."]}, "run_times": {"this_property": ["HSE06 single point with band energies (7 atoms, 75 k-points, bands at 4 k-points): 26 s on 16 vCPUs (AMD EPYC).", "r²SCAN+rVV10 single point with independent-particle optics (7 atoms, 5×5×5 k-mesh, 71 bands, k·p interpolation between the k-points): 36 s on 4 vCPUs (Intel Xeon).", "r²SCAN+rVV10 single point with independent-particle optics (7 atoms, 5×5×5 k-mesh, 1 k-point for the optics, 13 empty bands): 29 s on 4 vCPUs (Intel Xeon).", "Together these used 11 vCPU-minutes."]}}